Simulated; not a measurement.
{"formula": "Li2SrZrO4", "space_group": "I-42m", "property": "band gap", "method": {"name": "HSE06, without phonons or spin–orbit coupling, but for the values that name the coupling", "program": "dft"}, "notes": ["HSE06's band edges were sought on its k-mesh, at points where the ground state's bands lie at or near their edges, and where its own levels pointed to a narrower gap. So a place that symmetry doesn't fix is usually taken from those bands, and is only rough.", "Coordinates of k are in the reciprocal axes of the conventional cell."], "values": {"band_gap_eV": 6.04, "gap_type": "indirect", "valence_top_at": "near k = (0.13, 0.13, 1)", "conduction_bottom_at": "Γ", "least_direct_gap_eV": 6.69, "least_direct_gap_at": "near k = (0.08, 0, 0.08)", "band_gap_with_spin_orbit_eV": 6.03}, "structure": {"cell": {"a": 5.437, "c": 6.869}, "sites": [["Li", "4d", 0, 0.5, 0.25], ["Sr", "2a", 0, 0, 0], ["Zr", "2b", 0, 0, 0.5], ["O", "8i", 0.2104, 0.2104, 0.334]], "relaxed_in": "r²SCAN", "starting_structure": "a calculated one from the Alexandria database"}, "ground_state": {"method": "r²SCAN", "program": "dft", "energy_above_hull_meV_per_atom": 76, "band_gap_eV": 5.13, "magnetic_order": "none"}, "notes_on_the_results": {"notes": ["The gap with spin–orbit coupling is HSE06's, less the 0.01 eV that the coupling takes from the gap in r²SCAN on this structure."], "on_the_method": {"known_error": "In our tests on 19 crystals other than halides to which it gave over 6 eV, HSE06 missed the measured gap, mostly an edge of absorption, by 0.65 eV on average, and was usually too narrow."}}, "run_times": {"this_property": ["HSE06 single point with band energies (8 atoms, 75 k-points, bands at 8 k-points): 11 s on 16 vCPUs (Intel Xeon).", "r²SCAN+SOC single point with band energies (8 atoms, 5×5×5 k-mesh, with a search for the band edges over many further k-points): 12 s on 16 vCPUs (Intel Xeon).", "Together these used 6.1 vCPU-minutes.", "Of these, the runs added for a study of the band edges with spin–orbit coupling (methods run: r²SCAN+SOC) used 3.2 vCPU-minutes.", "A calculation may also rest on runs that weren't added for it."]}}